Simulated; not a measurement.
{"formula": "BaDy2MnO5", "space_group": "Pnma", "property": "magnetic ground state among collinear orders", "method": {"name": "r²SCAN+U (U = 1.7 eV on Mn)", "program": "our DFT code", "known_error": "On oxides and halides with a U in our tests, it told rightly whether a magnet has a net moment or is an antiferromagnet in 158 of 184, missed measured ordered moments by 0.3 μB on average, and gave an order to 10 of 11 that really have none. Its competing phases and elements may have used one too. Put on one zero, their energies agreed within 0.13 meV per atom in nine of ten, but about one magnetic run in fifty ended in another state."}, "notes": ["The moments are spins alone, and a site's is that within a sphere whose radius is about 0.4 of its atom's shortest bond.", "A label such as O1 counts that element's sites, in the structure's order.", "Dy is calculated as trivalent, with its 4f electrons held in the core, so their moment and levels are left out. Its PAW file is pslibrary's, regenerated with an added f projector that was set by agreement with VASP.", "In our tests on oxides of divalent Mn or Ni, the gap in r²SCAN with a U was mostly too narrow, by up to 1.8 eV."], "caution": "Some of these results are doubtful; see the notes after them.", "structure": {"cell": {"a": 12.4, "b": 5.75, "c": 7.126}, "sites": [["Ba", "4c", 0.1006, 0.25, 0.0819], ["Dy", "4c", 0.2066, 0.25, 0.6243], ["Dy", "4c", 0.4257, 0.25, 0.9012], ["Mn", "4c", 0.3479, 0.25, 0.3087], ["O", "4c", 0.3989, 0.25, 0.5786], ["O", "8d", 0.0649, 0.4991, 0.6639], ["O", "8d", 0.2243, -0.0007, 0.3624]], "relaxed_in": "r²SCAN+U (U = 1.7 eV on Mn)", "starting_structure": "a measured one from the Crystallography Open Database"}, "values": {"magnetic_order_without_4f_moments": "antiferromagnetic", "kind_of_order_is_decided_in_this_method": true, "net_moment_without_4f_moments_μB_per_formula_unit": 0.0, "site_moments_without_4f_moments_μB": {"Mn": [3.95, -3.95], "O1": [0.06, -0.06], "O2": [0.05, -0.05], "O3": [0.05, -0.05]}, "list_of_orders": [{"order": "the ground state's order (spins opposed in none of the Mn–Mn pairs at 5.18 Å, all at 5.47 Å and all at 6.26 Å)", "energy_meV_per_magnetic_atom": -2.4}, {"order": "spins opposed in half of the Mn–Mn pairs at 5.18 Å, half at 5.47 Å and none at 6.26 Å", "energy_meV_per_magnetic_atom": -2.3}, {"order": "spins opposed in half of the Mn–Mn pairs at 5.18 Å, half at 5.47 Å and half at 6.26 Å", "energy_meV_per_magnetic_atom": -2.2}, {"order": "spins opposed in half of the Mn–Mn pairs at 5.18 Å, half at 5.47 Å and all at 6.26 Å", "energy_meV_per_magnetic_atom": -2.2}, {"order": "spins opposed in all of the Mn–Mn pairs at 5.18 Å, all at 5.47 Å and none at 6.26 Å", "energy_meV_per_magnetic_atom": -1.8}, {"order": "parallel spins", "energy_meV_per_magnetic_atom": 0}]}, "ground_state": {"method": "r²SCAN+U", "program": "our DFT code", "energy_above_hull_meV_per_atom": 0}, "notes_on_the_results": {"notes": ["By their coarse meshes of k-points, the list's energies can be several meV off.", "Spins are parallel out to 5.18 Å, and opposed in all of the Mn–Mn pairs at 5.47 Å and in none at 5.75 Å. The spins form (100) layers 2.4 to 3.8 Å apart, two up and two down.", "This is the lowest state found from 13 collinear starts. The list's distances and energies, per Mn, are from rougher runs with fewer k-points, on the structure relaxed from parallel spins. With the full k-points, and relaxed only where that promised a gain, this state lies 2.4 meV per Mn below parallel spins. Relaxing this order promised next to no gain, so its structure is the one to which the parallel start relaxed. In rougher runs, whose k-points may differ, another magnetic order lies level with the one that is given, and has a gap in r²SCAN+U that is about 0.3 eV wider. The list leaves out further states, from −1.6 up."]}}